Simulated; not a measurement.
{"material": "amorphous SiO₂/largely crystalline HfO₂ with an oxide layer of 50% Gd and 50% Ge", "family": "dipole layers between amorphous silica and largely crystalline hafnia", "design": {"dopant": "Ge", "codopant": "Gd", "share": 50}, "added_cations_1e14_per_cm2": {"Gd": 3.63, "Ge": 3.63}, "method": "Learned potentials made this structure. NEP89 quenched the two films, and PET-MAD relaxed them, and then, with every mass set to 25 u, melted the middle of the stack at 5000 K, held it at 3200 K for 4.5 ps, cooled it to 1400 K in 9 ps and then to 100 K, and relaxed it. r²SCAN in VASP at 420 eV (PAW, Γ point, dipole correction) then relaxed it for up to 12 steps, towards 0.12 eV/Å. Atoms tagged 0 stayed where the potentials put them, and those tagged 2 moved as one body. A threshold shift is the vacuum step of a blank, which is the same stack with a layer of HfO₂, less this stack's. The learned potential is poor for open 4f shells, so it melted Y in place of Gd, and only the DFT relaxation tells the two apart. There Gd is trivalent, with its 4f electrons held in the core, so their levels are left out of the gap. Our DFT code has no PAW file of Eu, Gd or Yb with 4f in the core, so VASP calculated these cells. The undoped ones are our DFT code's.", "check_against_measurements": "This method missed its check: for six elements, differences between mean shifts were 0.32 V off, where 0.25 was allowed and predicting no change gives 0.44. That supports a large change's direction, and not its size. The other quantities are unchecked. Measured with Gd alone, in other stacks: about −0.35 V from a cap of unknown dose, though +0.11 V without the gate's silicon overlayer (Caraveo-Frescas et al., Applied Physics Letters, 2012). No measured shift was compared for Ge.", "limits": "There is no silicon channel, gate metal or fixed charge, and the layer was put at the interface by hand. The potentials have no explicit long-range electrostatics. PET-MAD's energies favour large dipoles more than r²SCAN's do, so it probably exaggerates differences between layers. The slab's free faces can set its gap. The melt's height is fixed by an assumed volume for each oxide, which the added thickness mostly repeats.", "note": "This is one small glass. Its step scatters from glass to glass by 0.6 to 1.2 V, depending on the layer, so only the mean of many is a prediction. A state's shares are of its weight inside VASP's PAW spheres, and another division would give other shares.", "zero_of_the_shifts": "The blank only adds HfO₂ to HfO₂, which should shift nothing, yet its vacuum step lies 0.26 ± 0.05 V from that of the stack with no layer, for an unknown cause. So the zero of these shifts is unsure by about that much, and those from the blank were mostly more negative than the measured ones.", "threshold_shift_of_all_cells_V": {"mean": -0.28, "standard_error": 0.069, "cells": 125, "mean_from_the_stack_with_no_layer": -0.024}, "r2SCAN": {"vacuum_step_hafnia_less_silica_eV": -2.034, "slab_gap_eV": 3.981, "highest_filled_state_shares": {"O": 0.97, "Si": 0.01, "Hf": 0.0, "Ge": 0.0, "Gd": 0.02}, "lowest_empty_state_shares": {"O": 0.15, "Si": 0.0, "Hf": 0.85, "Ge": 0.0, "Gd": 0.0}, "threshold_shift_V": 0.889, "largest_force_left_eV_per_angstrom": 0.127, "dopants": {"Gd": {"effective_coordination_number": 5.22, "oxygen_bond_angstrom": 2.275, "share_of_its_oxygens_on_Si": 0.29, "share_of_its_oxygens_on_Hf": 0.71}, "Ge": {"effective_coordination_number": 4.05, "oxygen_bond_angstrom": 1.775, "share_of_its_oxygens_on_Si": 0.35, "share_of_its_oxygens_on_Hf": 0.59}}, "Si_O_Si_bridges": 42, "oxygens_on_one_Si": 12, "O_O_bonds": 0}, "structure_from_the_learned_potentials": {"cell_angstrom": [10.5, 10.5, 29.0], "elements": "O O O O O O O O O Si O O Si Si O Si Si Si O O O O O O O Si O O O O O Si O O O O O O O O O O Si Si Si O Si O O O Si O O O Si Si O O Si Si Si O Si O Si Si O O Si O Si Si O Hf O O Hf Hf Hf O O Hf Hf O O O O Hf O O O O Hf Hf Hf Hf Hf O O O O Hf Hf O O O Hf O Hf O O O Hf Hf O O Hf O O Hf O Hf O O O Hf Hf O O O O O O Hf O O O O O O O O O O O Ge Gd O Ge O O O Ge O O O O O O O Ge O O Gd Gd Gd", "tags": "0110111011010100010100100010011100100001110011011111110100010000010011112111221212211112112211111122211222221222112122222212122111112212221211111111111111111111111111", "positions_angstrom": [[2.528, 2.356, 7.685], [2.582, 9.193, 9.974], [6.125, 8.512, 10.627], [9.384, 2.866, 5.412], [3.094, 4.245, 10.881], [0.524, 4.693, 11.66], [7.393, 0.783, 12.127], [5.701, 1.542, 8.071], [5.164, 2.513, 10.967], [1.709, 7.874, 9.802], [9.777, 0.232, 5.682], [2.119, 6.694, 10.822], [1.121, 2.605, 8.459], [0.896, 1.412, 11.371], [4.651, 5.591, 5.143], [5.046, 5.304, 8.297], [5.757, 1.38, 6.458], [9.185, 8.672, 9.423], [10.267, 6.33, 7.498], [8.692, 3.224, 11.509], [6.161, 8.542, 7.8], [0.676, 4.146, 8.303], [3.809, 4.625, 16.716], [8.3, 8.687, 6.131], [2.06, 7.514, 8.283], [2.782, 2.344, 6.067], [2.276, 0.588, 11.544], [6.246, 7.569, 5.357], [6.214, 5.723, 7.265], [8.027, 7.541, 9.103], [0.101, 8.056, 9.892], [9.433, 4.662, 11.277], [2.756, 3.814, 5.379], [6.211, 10.37, 5.983], [7.348, 1.549, 9.826], [10.495, 1.789, 7.618], [9.468, 9.701, 8.137], [2.093, 6.323, 5.974], [4.251, 1.66, 5.845], [4.72, 0.25, 10.189], [1.22, 2.311, 10.042], [7.329, 6.735, 14.316], [6.706, 8.83, 6.303], [8.045, 3.649, 5.999], [3.456, 10.054, 11.039], [8.878, 0.135, 14.225], [3.29, 5.213, 5.961], [9.524, 7.816, 13.651], [0.622, 1.81, 12.993], [5.187, 6.66, 9.257], [4.744, 4.091, 10.886], [5.336, 4.159, 9.337], [7.057, 10.426, 16.058], [8.615, 5.813, 12.094], [1.117, 7.121, 7.012], [8.358, 1.669, 11.108], [1.428, 1.684, 5.418], [7.371, 4.934, 5.171], [9.78, 4.975, 8.264], [2.071, 5.275, 11.637], [6.162, 5.963, 5.66], [6.855, 2.518, 6.022], [9.676, 9.382, 6.566], [8.59, 4.231, 7.439], [10.389, 1.69, 5.986], [6.393, 7.764, 9.184], [3.717, 4.89, 7.492], [0.492, 8.458, 6.321], [0.239, 8.326, 14.71], [9.246, 5.132, 9.755], [5.677, 1.527, 9.727], [8.73, 6.36, 13.588], [3.562, 9.15, 23.857], [8.576, 1.262, 16.193], [7.274, 8.081, 19.382], [5.32, 5.215, 11.862], [1.813, 2.749, 23.427], [1.814, 7.998, 23.425], [7.843, 8.945, 14.852], [7.065, 6.709, 23.794], [8.956, 5.433, 18.401], [3.562, 5.334, 22.327], [5.313, 7.997, 23.426], [5.655, 5.951, 18.025], [5.063, 8.446, 18.133], [9.601, 5.33, 14.445], [8.74, 10.488, 18.073], [0.067, 0.084, 22.326], [1.975, 0.475, 18.178], [4.88, 3.362, 18.899], [0.061, 3.9, 23.851], [5.312, 9.464, 22.037], [1.599, 1.61, 19.746], [5.453, 1.664, 19.787], [5.376, 7.058, 19.68], [1.819, 7.085, 19.618], [6.086, 6.354, 16.097], [3.664, 5.622, 19.904], [0.064, 6.71, 23.793], [3.564, 1.46, 23.799], [1.814, 4.213, 22.035], [6.783, 9.583, 18.017], [3.55, 9.659, 18.692], [8.816, 9.468, 22.034], [1.815, 1.487, 21.845], [8.816, 6.739, 21.839], [8.813, 2.747, 23.42], [0.064, 9.151, 23.851], [8.718, 1.454, 19.614], [7.06, 3.898, 23.846], [5.31, 1.485, 21.839], [7.064, 1.458, 23.79], [8.837, 6.846, 19.776], [0.277, 4.438, 18.494], [5.313, 6.736, 21.842], [3.561, 8.223, 20.154], [5.312, 2.748, 23.42], [8.813, 4.216, 22.032], [8.819, 1.488, 21.837], [0.063, 5.333, 22.325], [1.816, 6.735, 21.842], [7.064, 0.082, 22.324], [0.037, 0.312, 20.151], [3.563, 3.901, 23.853], [9.728, 8.758, 15.941], [7.062, 5.333, 22.325], [3.563, 0.083, 22.331], [0.206, 5.622, 20.242], [6.715, 8.864, 13.149], [2.182, 3.363, 18.889], [7.003, 5.68, 20.259], [3.547, 0.626, 20.218], [1.816, 9.462, 22.033], [8.815, 8.0, 23.422], [8.254, 2.465, 17.77], [3.563, 6.708, 23.797], [0.064, 1.459, 23.797], [5.311, 4.215, 22.031], [2.126, 8.4, 18.051], [7.064, 9.149, 23.85], [7.004, 0.194, 20.079], [3.96, 9.083, 12.2], [10.424, 8.012, 19.348], [7.085, 8.018, 16.543], [5.222, 0.446, 18.182], [8.962, 4.236, 15.644], [7.029, 4.247, 18.505], [0.095, 1.004, 15.936], [3.512, 4.477, 18.429], [9.852, 1.0, 10.972], [8.638, 9.341, 10.789], [10.338, 2.755, 19.545], [7.14, 9.604, 11.633], [1.829, 5.726, 18.11], [0.948, 9.615, 14.007], [2.644, 5.609, 13.1], [10.43, 4.07, 16.569], [8.474, 2.751, 14.915], [1.286, 7.303, 15.235], [7.165, 2.718, 20.072], [0.091, 0.637, 14.189], [7.39, 4.81, 16.262], [4.58, 6.745, 14.871], [4.888, 7.2, 12.67], [2.618, 5.725, 15.253], [0.282, 9.581, 17.793]]}, "structure_after_r2SCAN": {"cell_angstrom": [10.5, 10.5, 29.0], "elements": "O O O O O O O O O Si O O Si Si O Si Si Si O O O O O O O Si O O O O O Si O O O O O O O O O O Si Si Si O Si O O O Si O O O Si Si O O Si Si Si O Si O Si Si O O Si O Si Si O Hf O O Hf Hf Hf O O Hf Hf O O O O Hf O O O O Hf Hf Hf Hf Hf O O O O Hf Hf O O O Hf O Hf O O O Hf Hf O O Hf O O Hf O Hf O O O Hf Hf O O O O O O Hf O O O O O O O O O O O Ge Gd O Ge O O O Ge O O O O O O O Ge O O Gd Gd Gd", "tags": "0110111011010100010100100010011100100001110011011111110100010000010011112111221212211112112211111122211222221222112122222212122111112212221211111111111111111111111111", "positions_angstrom": [[2.528, 2.356, 7.685], [2.729, 9.036, 10.065], [6.192, 8.425, 10.669], [9.384, 2.866, 5.412], [3.189, 4.144, 10.91], [0.627, 4.565, 11.657], [7.48, 0.717, 12.156], [5.701, 1.542, 8.071], [5.297, 2.451, 10.925], [1.756, 7.803, 9.824], [9.777, 0.232, 5.682], [2.137, 6.576, 10.8], [1.121, 2.605, 8.459], [1.018, 1.376, 11.347], [4.651, 5.591, 5.143], [5.046, 5.304, 8.297], [5.757, 1.38, 6.458], [9.227, 8.646, 9.41], [10.267, 6.33, 7.498], [8.795, 3.118, 11.442], [6.161, 8.542, 7.8], [0.676, 4.146, 8.303], [4.26, 4.593, 16.723], [8.3, 8.687, 6.131], [2.06, 7.514, 8.283], [2.782, 2.344, 6.067], [2.405, 0.562, 11.434], [6.246, 7.569, 5.357], [6.214, 5.723, 7.265], [8.06, 7.52, 9.078], [0.154, 8.057, 9.895], [9.539, 4.555, 11.262], [2.756, 3.814, 5.379], [6.211, 10.37, 5.983], [7.452, 1.395, 9.81], [10.495, 1.789, 7.618], [9.468, 9.701, 8.137], [2.093, 6.323, 5.974], [4.251, 1.66, 5.845], [4.844, 0.159, 10.188], [1.232, 2.306, 10.032], [7.707, 6.7, 14.385], [6.706, 8.83, 6.303], [8.045, 3.649, 5.999], [3.586, 9.986, 11.058], [9.166, 0.077, 14.191], [3.29, 5.213, 5.961], [9.879, 7.722, 13.544], [0.859, 1.796, 12.97], [5.197, 6.654, 9.261], [4.84, 4.016, 10.862], [5.367, 4.14, 9.305], [7.43, 10.39, 16.061], [8.762, 5.67, 12.158], [1.117, 7.121, 7.012], [8.461, 1.548, 11.104], [1.428, 1.684, 5.418], [7.371, 4.934, 5.171], [9.78, 4.975, 8.264], [2.16, 5.178, 11.648], [6.162, 5.963, 5.66], [6.855, 2.518, 6.022], [9.676, 9.382, 6.566], [8.59, 4.231, 7.439], [10.389, 1.69, 5.986], [6.422, 7.743, 9.176], [3.717, 4.89, 7.492], [0.492, 8.458, 6.321], [0.548, 8.255, 14.628], [9.3, 5.114, 9.777], [5.782, 1.436, 9.71], [9.053, 6.291, 13.59], [3.998, 9.171, 23.83], [8.957, 1.192, 16.178], [7.736, 8.051, 19.32], [5.436, 5.131, 11.834], [2.249, 2.77, 23.4], [2.25, 8.019, 23.398], [8.125, 8.889, 14.829], [7.501, 6.73, 23.766], [9.412, 5.432, 18.384], [3.998, 5.355, 22.299], [5.749, 8.018, 23.398], [6.066, 5.95, 18.011], [5.486, 8.441, 18.211], [9.989, 5.306, 14.443], [9.154, 10.439, 18.045], [0.503, 0.105, 22.299], [2.397, 0.45, 18.176], [5.304, 3.331, 18.938], [0.497, 3.92, 23.823], [5.748, 9.485, 22.01], [2.017, 1.591, 19.724], [5.896, 1.63, 19.777], [5.824, 7.044, 19.665], [2.256, 7.074, 19.59], [6.411, 6.258, 16.045], [4.092, 5.624, 19.888], [0.5, 6.731, 23.766], [4.0, 1.48, 23.772], [2.25, 4.234, 22.008], [7.186, 9.542, 17.978], [3.97, 9.644, 18.713], [9.251, 9.489, 22.006], [2.251, 1.508, 21.818], [9.252, 6.76, 21.812], [9.249, 2.768, 23.393], [0.5, 9.172, 23.824], [9.154, 1.409, 19.579], [7.496, 3.919, 23.819], [5.746, 1.506, 21.812], [7.5, 1.479, 23.763], [9.289, 6.844, 19.752], [0.71, 4.427, 18.486], [5.749, 6.757, 21.814], [3.966, 8.214, 20.167], [5.747, 2.769, 23.393], [9.248, 4.237, 22.005], [9.255, 1.509, 21.81], [0.499, 5.354, 22.298], [2.252, 6.756, 21.815], [7.499, 0.103, 22.297], [0.462, 0.317, 20.154], [3.999, 3.922, 23.826], [10.0, 8.66, 15.849], [7.498, 5.354, 22.298], [3.999, 0.104, 22.304], [0.643, 5.606, 20.225], [6.913, 8.763, 13.194], [2.605, 3.356, 18.91], [7.451, 5.692, 20.247], [3.977, 0.621, 20.21], [2.252, 9.483, 22.006], [9.25, 8.021, 23.394], [8.691, 2.413, 17.741], [3.999, 6.729, 23.77], [0.5, 1.48, 23.77], [5.747, 4.236, 22.004], [2.594, 8.36, 18.04], [7.5, 9.17, 23.823], [7.444, 0.174, 20.081], [4.106, 9.112, 12.29], [10.87, 7.992, 19.319], [7.303, 7.992, 16.49], [5.653, 0.416, 18.187], [9.385, 4.196, 15.651], [7.465, 4.226, 18.494], [0.464, 0.878, 15.896], [3.96, 4.445, 18.438], [9.974, 0.895, 11.044], [8.682, 9.318, 10.77], [10.767, 2.72, 19.47], [7.21, 9.535, 11.663], [2.242, 5.71, 18.075], [1.23, 9.554, 13.911], [2.756, 5.557, 13.101], [10.891, 4.072, 16.55], [8.945, 2.696, 14.919], [1.653, 7.343, 15.267], [7.609, 2.668, 20.05], [0.378, 0.574, 14.129], [7.794, 4.764, 16.246], [4.865, 6.602, 14.852], [4.976, 7.129, 12.649], [2.846, 5.594, 15.305], [0.727, 9.517, 17.667]]}, "run_times": ["melt and quench of 2 cells with the learned potential PET-MAD, 64 runs (166 atoms): 2,104 to 4,694 s each on 4 vCPUs (AMD EPYC, Intel Xeon).", "r²SCAN relaxation in VASP, 128 runs (166 atoms): 551 to 18,823 s each on 16 vCPUs (AMD EPYC, Intel Xeon).", "HSE06 single point in VASP, 4 runs (166 atoms): 1,430 to 2,333 s each on 16 vCPUs (AMD EPYC, Intel Xeon)."]}